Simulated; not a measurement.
{"formula": "BaSr2Y6O12", "space_group": "P-6", "property": "surface energy and band edges", "of": {"face": "(1 2 -3 0)", "terminations": ["O, with half a plane of O at 0.83 Å, 2 Y (out of SrY2O) at 1.33 Å, half a plane of O at 1.57 Å, 2 O at 1.92 Å, Ba at 2.45 Å, Y at 2.59 Å, O at 2.91 Å, half a plane of O at 3.03 Å and O at 3.37 Å beneath it as cut", "half a plane of O, with Y at 0.76 Å, half a plane of O at 1.50 Å, SrO (out of SrY2O) at 1.71 Å, half a plane of O at 2.18 Å, SrY2O at 2.90 Å and 2 O at 3.39 Å beneath it as cut"]}, "method": {"name": "r²SCAN on a slab", "program": "dft"}, "notes": ["The cut isn't flat, but goes round some atoms.", "The cut breaks 8.5 Y–O (2.23 to 2.31 Å), 7.5 Ba–O (2.79 to 3.05 Å) and 4.3 Sr–O (2.54 to 2.58 Å) bonds per nm², besides 2.1 Sr–O (3.21 Å) contacts, for the two new faces together.", "The slab's two sides differ, so its energy and stress are their means, and any pair of numbers is in the order of the terminations.", "The slab is bare and stoichiometric. A learned potential (PET-OMat) chose its cut.", "The remaining notes are on the crystal's structure and ground state.", "The gap in r²SCAN is typically 20 to 30% too narrow, by our tests."], "caution": "Some of these results are doubtful; see the notes after them.", "structure": {"cell": {"a": 10.29, "c": 3.437}, "sites": [["Ba", "1a", 0, 0, 0], ["Sr", "1c", "1/3", "2/3", 0], ["Sr", "1f", "2/3", "1/3", 0.5], ["Y", "3j", 0.3481, 0.0016, 0], ["Y", "3k", 0.0022, 0.6552, 0.5], ["O", "3j", 0.1153, 0.806, 0], ["O", "3j", 0.5219, 0.3932, 0], ["O", "3k", 0.1232, 0.5197, 0.5], ["O", "3k", 0.2798, 0.1011, 0.5]], "relaxed_in": "r²SCAN", "starting_structure": "a calculated one from the Materials Project", "slab": {"atoms": 126, "thickness_A": 20.2, "surface_cell": {"a": 3.44, "b": 27.22, "gamma": 90.0}}}, "values": {"mean_surface_energy_J_per_m2": null, "ionisation_energy_eV": null, "electron_affinity_eV": null}, "ground_state": {"method": "r²SCAN", "program": "dft", "energy_above_hull_meV_per_atom": 16, "magnetic_order": "none"}, "notes_on_the_results": {"notes": ["As cut, the slab has an electric field inside, from a polar cut or from charge that passes between its sides, and it wasn't relaxed. Another termination of this face needn't have one. Such a field tilts a slab's levels, and makes its energy depend on its thickness. So its figures are unreliable, and none is given as a value."], "on_the_method": {"known_error": "None applies, since it gives no value."}}, "run_times": {"this_property": ["The learned potential PET-OMat, first guess at the structure, which DFT may not use (21 atoms): 13 s on 4 vCPUs (AMD EPYC).", "The learned potential PET-OMat, screening and relaxations of candidate slabs, 4 runs (at most 128 atoms): from 86 s (1 face) to 4.2 min (10 faces) on 16 vCPUs, summing to 11 min.", "r²SCAN single point, 19 runs: from 16 s (42 atoms, 30 k-points) to 20 min (126 atoms, 32 k-points, cell with vacuum) on 16 vCPUs, summing to 89 min.", "r²SCAN single point, 4 runs: from 18 s (21 atoms, 36 k-points) to 86 s (42 atoms, 8 k-points, cell with vacuum) on 4 vCPUs (Intel Xeon), summing to 3.0 min.", "r²SCAN relaxation in a fixed cell, 4 runs (cell with vacuum): from 22 s (42 atoms, 10 k-points, 6 steps) to 2.5 min (126 atoms, 3 k-points, 7 steps) on 16 vCPUs, summing to 7.2 min.", "r²SCAN single point with band energies, 2 runs (cell with vacuum): 1.8 min (63 atoms, 12 k-points, bands at 23 k-points) and 3.7 min (126 atoms, 6 k-points, bands at 17 k-points) on 16 vCPUs.", "r²SCAN single point with band energies (21 atoms, 24 k-points, bands at 1 k-point): 15 s on 4 vCPUs (Intel Xeon).", "HSE06 single point, 3 runs: from 69 s (21 atoms, 24 k-points) to 2.1 min (42 atoms, 8 k-points, cell with vacuum) on 16 vCPUs, summing to 4.8 min.", "Together these used 31 vCPU-hours.", "These runs were for 7 cuts of its faces together."]}}